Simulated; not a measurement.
{"formula": "Ti0.5Zr0.5S3", "space_group": "P2_1/m", "property": "random alloy", "of": {"alloy": "Ti1-xZrxS3", "x": 0.5}, "method": {"name": "r²SCAN+rVV10 on a special quasirandom cell of 120 atoms, at 0 K and without the entropy of mixing; the gap is HSE06's without spin–orbit coupling, self-consistent on one k-point, plus what a dense mesh adds in the end members, and with degenerate band edges averaged", "program": "The DFT code, and icet 4.0 for the arrangement", "known_error": "In our tests on 150 semiconductors to which it gave 1 to 4 eV, HSE06 missed the measured gap by 0.3 eV on average, and was up to about 1 eV too narrow in ionic ones; in 15 alloys, mostly of tetrahedral semiconductors, its bowing was 0.2 eV off on average."}, "notes": ["A point with no name holds a band edge of an end member, and in the alloy may lie on a valley's slope.", "The distances are means over each shared site's 8 nearest atoms.", "The formation energy is relative to ω-Ti (lower in r²SCAN+rVV10 than its usual form), ω-Zr (lower in r²SCAN+rVV10 than its usual form) and orthorhombic S₈.", "Coordinates of k are in the reciprocal axes of the conventional cell."], "caution": "Some of these results are doubtful; see the notes after them.", "structure": {"cell": {"a": 5.073, "b": 3.525, "c": 8.942, "beta": 97.38}, "sites": [[{"Ti": 0.5, "Zr": 0.5}, "2e", 0.2157, 0.25, 0.347], ["S", "2e", 0.0275, 0.25, 0.8244], ["S", "2e", 0.6238, 0.25, 0.8274], ["S", "2e", 0.7379, 0.25, 0.448]], "relaxed_in": "r²SCAN+rVV10", "starting_structure": "one between the relaxed TiS3 and ZrS3, both begun in the structure of TiS3, which is a measured one from the Crystallography Open Database"}, "values": {"band_gap_eV": 1.51, "band_gap_with_spin_orbit_eV": 1.5, "gap_type": null, "valence_top_at": "Γ", "conduction_bottom_at": "zone-boundary point k = (0, 0, 0.5)", "least_direct_gap_eV": 1.53, "gaps_to_the_conduction_edge_at_other_points_eV": {"near k = (0.22, 0, −0.02)": 1.78, "zone-boundary point k = (0.5, 0, −0.5)": 1.9, "zone-boundary point k = (0.5, 0, 0)": 1.91}, "bowing_at_this_x_eV": 0.18, "end_members_gaps_in_this_structure_eV": {"TiS3": 1.08, "ZrS3": 1.98}, "mixing_energy_meV_per_atom": 8.8, "interaction_parameter_eV_per_shared_site": 0.14, "formation_energy_eV_per_atom": -1.291, "density_g_per_cm3": 3.47, "volume_Å3_per_atom": 19.82, "volume_above_vegards_law_percent": 0.5, "mean_nearest_neighbour_distances_Å": {"Ti–S": 2.53, "Zr–S": 2.63}}, "ground_state": {"method": "r²SCAN+rVV10", "program": "dft", "energy_above_hull_meV_per_atom": 9}, "notes_on_the_results": {"notes": ["The direct and indirect gaps are too close to tell which is the smaller.", "The structure is the supercell's average, in TiS3's symmetry, and the atoms lie up to 0.21 Å from its sites. A learned potential took the relaxation's first steps, and DFT finished it.", "Another structure of this formula, one from the Materials Project in space group Pm, lies 8 meV per atom above the crystal."]}, "run_times": {"this_property": ["r²SCAN+rVV10 single point, 7 runs (8 atoms): from 7 s (80 k-points, light settings) to 20 s (288 k-points) on 4 vCPUs, summing to 84 s.", "r²SCAN+rVV10 relaxation, 2 runs (8 atoms, 8 steps): 15 s (60 k-points) and 19 s (126 k-points) on 4 vCPUs.", "r²SCAN+rVV10 relaxation, 3 runs: from 6 s (8 atoms, 288 k-points, 4 steps) to 2.4 min (120 atoms, 2×2×2 k-mesh, 6 steps) on 16 vCPUs (AMD EPYC), summing to 2.6 min.", "r²SCAN+rVV10 single point with band energies, 7 runs (8 atoms): from 6 s (150 k-points, bands at 22 k-points) to 16 s (150 k-points, bands at 244 k-points) on 4 vCPUs, summing to 64 s.", "r²SCAN+rVV10 single point with band energies, 2 runs: 6 s (8 atoms, 60 k-points, bands at 125 k-points) and 48 s (120 atoms, 1 k-point, bands at 5 k-points) on 16 vCPUs (AMD EPYC).", "The learned potential PET-MAD, first guess at the structure, which DFT may not use (8 atoms): 9 s on 4 vCPUs (AMD EPYC).", "The learned potential PET-MAD, relaxations of the shaken end members, with the choice of their supercell (120 atoms): 80 s on 4 vCPUs (AMD EPYC).", "HSE06 single point with band energies, 4 runs (8 atoms, bands at 5 k-points): from 17 s (120 k-points) to 22 s (15 k-points) on 16 vCPUs (AMD EPYC), summing to 80 s.", "icet and the learned potential PET-MAD, search for a special quasirandom structure, and its relaxation to start DFT from (120 atoms): 48 s on 4 vCPUs (Intel Xeon).", "r²SCAN+rVV10+SOC single point with band energies, 2 runs (8 atoms, 15 k-points, bands at 5 k-points): 12 s each on 4 vCPUs (AMD EPYC).", "HSE06 single point with unfolded bands (120 atoms, 1 k-point, bands at 5 k-points): 39 min on 32 vCPUs (AMD EPYC).", "Together these used 22 vCPU-hours.", "Its runs, timed or not, include those on its pure end members."]}}